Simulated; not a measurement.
{"formula": "Tl6MgCl8", "space_group": "Fm-3m", "property": "spin–orbit splittings at the band edges", "method": {"name": "r²SCAN with spin–orbit coupling", "program": "dft", "known_error": "In our tests on 11 semiconductors with no atom heavier than tellurium, r²SCAN's split-off energies were typically 5% under the measured ones (in Carrier and Wei, arXiv:cond-mat/0403409), while its gaps are usually too narrow, and its spin splittings have had only one test against measurement (Sakano et al., arXiv:1205.3005)."}, "notes": ["The bands, and so the gap, were made self-consistent with spin–orbit coupling, with no atom moved.", "The crystal has an inversion, which with time reversal keeps every level twofold, so no band's spins are split.", "The remaining notes are on the crystal's structure and ground state.", "Without spin–orbit coupling, the gap in r²SCAN+rVV10 of a halide of Tl or Pb is typically about 10% too narrow.", "With spin–orbit coupling a gap in r²SCAN+rVV10 is usually too narrow, so it needn't be nearer the real one than the gap without."], "caution": "The crystal's structure or ground state is in some doubt; see the notes after the results.", "values": {"r²SCAN_gap_without_the_coupling_eV": 2.92, "r²SCAN_gap_with_the_coupling_eV": 2.7, "valence_top_at": "Γ", "conduction_bottom_at": "Γ", "valence_split_off_energy_eV": 0.017, "valence_spin_splitting_meV": 0, "valence_spin_splitting_coefficient_α_eV_Å": 0, "conduction_spin_splitting_meV": 0, "conduction_spin_splitting_coefficient_α_eV_Å": 0}, "structure": {"cell": {"a": 12.543}, "sites": [["Tl", "24d", 0, 0.25, 0.25], ["Mg", "4a", 0, 0, 0], ["Cl", "8c", 0.25, 0.25, 0.25], ["Cl", "24e", 0.203, 0, 0]], "relaxed_in": "r²SCAN+rVV10", "starting_structure": "a calculated one, made by putting other elements into a structure from the Materials Project or the Crystallography Open Database and relaxing it with the learned potential PET-OMat"}, "ground_state": {"method": "r²SCAN+rVV10", "program": "dft", "energy_above_hull_meV_per_atom": 58, "magnetic_order": "none"}, "notes_on_the_results": {"notes": ["Without the coupling, the valence edge at Γ is a threefold level. With it, the edge there is fourfold, counting spins, and a twofold level lies 17 meV lower, which is the split-off energy.", "Without the coupling, the conduction edge isn't a threefold level that lies clear of the other bands, so it gets no split-off energy.", "The remaining notes are on the crystal's structure and ground state.", "Another structure of this formula, one from Alexandria in space group R-3, lies 30 meV per atom below the crystal."]}, "run_times": {"this_property": ["r²SCAN single point, 2 runs (15 atoms): 8 s (3×3×3 k-mesh) and 12 s (5×5×5 k-mesh) on 4 vCPUs (Intel Xeon).", "r²SCAN single point with band energies, 2 runs (15 atoms, 3×3×3 k-mesh): 8 s (bands at 2 k-points) and 18 s (bands at 22 k-points) on 4 vCPUs (Intel Xeon).", "r²SCAN+SOC single point with band energies (15 atoms, 3×3×3 k-mesh, with a search for the band edges over many further k-points): 13 s on 16 vCPUs (Intel Xeon).", "Together these used 6.5 vCPU-minutes."]}}